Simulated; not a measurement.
{"formula": "In2TiO5", "space_group": "Pnma", "property": "point defect", "of": {"defect": "In on Ti's site"}, "method": {"name": "HSE06 supercell at one k-point, with the atoms held where r²SCAN left them after a search in PBEsol, and corrected for its size", "program": "VASP 6.6.1, with our DFT code for the band gap and the permittivities, and pydefect 0.10.1 for the correction", "known_error": "This sort of defect wasn't checked systematically, but donors' levels deeper than 0.1 eV were 0.3 eV from measured ones on average, and anion vacancies' 0.5 eV; it binds localised holes less deeply than our study in r²SCAN, by up to 2 eV in the widest gaps."}, "notes": ["Charges from +3 to −1 were calculated, in a supercell of 128 atoms whose images lie 10.1 Å apart. There, at one mean-value k-point, away from Γ, VASP relaxed 14 defect structures with PBEsol, and then, with r²SCAN, the best at each charge that the defect held. A relaxation stops, often at its first step in the second functional, once it is predicted to gain under 4 meV more in the first or 8 meV in the second, and that gain is counted. One that runs out of steps may have up to 50 meV left. The size correction (after Kumagai and Oba) uses a static permittivity of 18 to 28 by axis.", "Only the nearest neighbours are listed, so longer bonds may be left out.", "In such a compound of Ti, HSE06's gap may be too wide as well as too narrow, and the levels' depths err with it.", "The remaining notes are on the crystal's structure and ground state.", "The gap in r²SCAN is typically 20 to 30% too narrow, by our tests."], "caution": "Some of these results are doubtful; see the notes after them.", "structure": {"cell": {"a": 7.277, "b": 3.5, "c": 14.955}, "sites": [["In", "4c", 0.0999, 0.25, 0.0835], ["In", "4c", 0.1725, 0.25, 0.7395], ["Ti", "4c", 0.1088, 0.25, 0.4222], ["O", "4c", 0.2411, 0.25, 0.3195], ["O", "4c", 0.3464, 0.25, 0.4957], ["O", "4c", 0.3714, 0.25, 0.1487], ["O", "4c", 0.4264, 0.25, 0.9545], ["O", "4c", 0.4391, 0.25, 0.6756]], "relaxed_in": "r²SCAN", "starting_structure": "a calculated one from the Materials Project"}, "values": {"host_band_gap_eV": 3.69, "stable_charges": null, "transition_levels": [{"charges": "+2/-1", "above_valence_band_eV": null, "below_conduction_band_eV": null}]}, "ground_state": {"method": "r²SCAN", "program": "our DFT code", "energy_above_hull_meV_per_atom": 0, "magnetic_order": "none"}, "notes_on_the_results": {"notes": ["VASP then ran HSE06 on five of the defect's structures and on the perfect cell, with the atoms held. Those are the states that were stable in r²SCAN or might become so, and the hybrid hasn't tested any other charge. The valence-band top is the perfect cell's highest level, moved by r²SCAN's step from its k-point to the true top, and the gap of 3.7 eV is HSE06's by our DFT code.", "The study in r²SCAN has these doubts. The closed shell at a charge of +1 came out unstable beside a stable open one, from whose structure it wasn't started. So a lower form or spin of it may have been missed, and its energy and levels aren't settled. By this method a hole also traps itself in the perfect crystal, by 0.71 eV, so no more than the rest of its depth binds it to the defect. The hybrid ran only on its structures, so a level beside a charge of +1 isn't settled here either.", "As the Fermi level rises through the gap, the defect's charge seems to go from +2 to −1. (+2/−1) isn't settled, and came out 0.87 eV above the valence-band top and 2.82 eV below the conduction-band bottom. It takes more than one electron at once, but there the charge +1 lies 0.08 eV higher and 0 lies 0.01 eV higher, so near that a negative U isn't shown.", "Counting from the valence-band top, the study from r²SCAN's energies, in the same gap, has (+2/0) unsettled at 0.74 eV; (0/−1) at 1.06 eV. That study's energy at a charge of 0 isn't plain r²SCAN's, whose self-interaction tends to spread a carrier. The trapped hole's energy is taken from its orbital, as calculated in the same structure without that carrier. Not all of that study's levels are settled.", "At a charge of −1, it has 6 O at 1.99 to 2.37 Å, where Ti had 6 O at 1.81 to 2.27 Å. At a charge of +2, with one unpaired electron and 82% of the atoms' spin on two O, it has 6 O at 1.97 to 2.26 Å, where Ti had 6 O at 1.81 to 2.27 Å, and lies 0.4 Å off the site, and 2 O atoms have moved 0.9 to 1.0 Å off their sites.", "At a charge of +2, HSE06 leaves a force of 2.4 eV/Å, net of any in the perfect cell, on an atom, so that state might gain up to some tenths of an eV by relaxing. With self-interaction taken out, the study in r²SCAN traps a hole 1.06 eV from the valence-band top, at a charge of 0. Methods can differ by half an eV or more on such a carrier, even on one structure."]}, "run_times": {"this_property": ["Our DFT code, r²SCAN single point (32 atoms, 30 k-points): 18 s on 4 vCPUs (AMD EPYC).", "Our DFT code, HSE06 single point with band energies (32 atoms, 30 k-points, bands at 3 k-points): 3.9 min on 16 vCPUs (AMD EPYC).", "Our DFT code, r²SCAN single point with band energies (32 atoms, 64 k-points, bands at 4 k-points): 13 s on 16 vCPUs (AMD EPYC).", "Our DFT code, r²SCAN DFPT Γ-point phonons, permittivity and Born charges with their ground state (32 atoms, 42 k-points, further k-points of its own for the field's response): 1.8 min on 16 vCPUs (AMD EPYC).", "pydefect, finite-size charge corrections, 27 runs: 2 to 6 s each on 4 vCPUs, summing to 69 s.", "Its runs, timed or not, include those on the perfect crystal, and the semilocal search for the defect's structures."]}}